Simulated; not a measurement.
{"formula": "Ca2NiCuN", "space_group": "P4/mmm", "property": "orbital make-up of the electronic states", "method": {"name": "r²SCAN, with Löwdin's projections of the states", "program": "our DFT code", "known_error": "In our tests on 61 crystals, our DFT code and VASP agreed within 0.05 eV on a centre and 1 point on a share nine times in ten, but another choice of orbitals often changes a share by 10 to 60% of itself, and typically moves a centre by 0.1 eV, or by 0.3 for an early metal's d and 0.7 for a metal's p."}, "notes": ["Our DFT code projects the states on free atoms' orbitals, made orthogonal by Löwdin's method, and our own script averages over energy, so counts and shares are approximate.", "A shell's centre is the mean energy of the middle 80% of its filled states, over all its element's atoms, and its marks are the means around their 10% and 90% points. Its count includes its share of the bonds, so a formally empty shell has one too.", "What a shell has below the lowest energy that is counted, as in the 2s bands of N, O and F, is left out, so its count can be short.", "Energies are from the Fermi level, and states are counted down to −12 eV. A shell may have gaps between its marks, so its centre is a mean and needn't be a level. Weight in a distant band can pull a mark far out, and the centre too.", "Densities of states are of both spins, and are converged to about 5%, except beside narrow peaks and in dips. Those at the Fermi level are averaged over about 0.1 eV, so beside a steep edge they take in its tail.", "The rest of the states lies in shells that aren't named, such as most elements' outer s, or in no orbital, as between the atoms. Most metals' empty p shells aren't projected on, so their neighbours' counts and shares take in part of that weight.", "The empty d shell of Ca is projected on for the shares, and not for the counts.", "The d shell of Ca is wide enough to take in part of the neighbours' states, so its weight at the Fermi level can be too high."], "caution": "The crystal's structure or ground state is in some doubt; see the notes after the results.", "structure": {"cell": {"a": 4.935, "c": 3.576}, "sites": [["Ca", "2e", 0, 0.5, 0.5], ["Ni", "1a", 0, 0, 0], ["Cu", "1c", 0.5, 0.5, 0], ["N", "1b", 0, 0, 0.5]], "relaxed_in": "r²SCAN", "starting_structure": "a calculated one from the Alexandria database"}, "values": {"filled_shells": {"Ni 3d": {"electrons_per_atom": 8.7, "centre_eV": -2.28, "lower_mark_eV": -4.6, "upper_mark_eV": -1.0}, "Cu 3d": {"electrons_per_atom": 9.9, "centre_eV": -2.85, "lower_mark_eV": -3.1, "upper_mark_eV": -2.5}, "N 2p": {"electrons_per_atom": 4.6, "centre_eV": -4.12, "lower_mark_eV": -6.0, "upper_mark_eV": -1.2}}, "states_at_the_fermi_level_per_eV_per_atom": 0.38, "mean_states_per_eV_per_atom_in_ranges_from_the_fermi_level": {"−1.5 to 0 eV": 0.44, "−0.3 to 0 eV": 0.4, "0 to 0.3 eV": 0.3, "0 to 1.5 eV": 0.52}, "shares_at_the_fermi_level_percent": {"Ca 3d": 38, "Ni 3d": 21, "N 2p": 12, "Cu 3d": 2, "the rest": 26}, "states_at_the_fermi_level_per_eV_per_atom_of_its_element": {"Ca 3d": 0.36, "Ni 3d": 0.4, "Cu 3d": 0.028, "N 2p": 0.23}}, "ground_state": {"method": "r²SCAN", "program": "our DFT code", "energy_above_hull_meV_per_atom": 111, "magnetic_order": "antiferromagnetic"}, "notes_on_the_results": {"notes": ["Within 1.5 eV of the Fermi level the density of states, per eV and atom and averaged over about 0.1 eV, is highest (0.72) at the lower end of that range. Within 1.5 eV of the Fermi level it is lowest (0.28) at +0.20 eV.", "The remaining notes are on the crystal's structure and ground state.", "DFT often gives a metal weak moments that the real one lacks, so this one's may not be real."]}, "run_times": {"this_property": ["Our DFT code, r²SCAN single point with density of states, 2 runs (10 atoms, 250 k-points, 1,800-point k-mesh for the density of states, spin-polarised): 22 to 29 s each on 16 vCPUs.", "Of these, the runs added for the analysis of the shells (methods run: r²SCAN) used 7.7 vCPU-minutes.", "Of these, the runs added for the analysis of the Fermi level (methods run: r²SCAN) used 5.9 vCPU-minutes.", "A calculation may also rest on runs that weren't added for it."]}}